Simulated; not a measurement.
{"formula": "YRuSi2", "space_group": "P2_1/m", "property": "relaxed structure and formation energy", "method": {"name": "r²SCAN", "program": "dft", "known_error": "On alloys and other crystals with few anions or none in our tests, it missed measured formation enthalpies by 0.05 eV per atom and volumes by 1.5% on average. Its competing phases and elements may have used one too. Put on one zero, their energies agreed within 0.13 meV per atom in nine of ten, but about one magnetic run in fifty ended in another state."}, "notes": ["A learned potential took the relaxation's first steps, and DFT finished it. No distortion of lower symmetry was looked for, except any that an order of spins or orbitals brings, so the crystal may be unstable against one.", "The hull is built from a list of measured and predicted phases of these elements, in the same method. Most of those were relaxed by a learned potential and then loosely by DFT, which in a few left the potential's cell as it was.", "In our tests the cohesive energies of 22 transition metals missed by 0.4 eV per atom on average, and a compound carries its elements' errors in proportion.", "The states at the Fermi level are averaged over about 0.1 eV.", "A label such as Si1 counts that element's sites, in the structure's order.", "The formation energy is relative to hcp Y (ferromagnetic in r²SCAN, unlike the real metal; the moments lower that metal by about 40 meV per Y atom), hcp Ru and diamond Si.", "Our list of phases has no other structure of this formula, so none was compared."], "values": {"formation_energy_eV_per_atom": -0.899, "energy_above_hull_meV_per_atom": 0, "cohesive_energy_eV_per_atom": 5.84, "band_gap_eV": 0.0, "states_at_fermi_level_per_eV_per_atom": 0.37, "unenhanced_sommerfeld_coefficient_mJ_per_K2_per_mol_of_atoms": 0.88, "density_g_per_cm3": 5.79, "volume_Å3_per_atom": 17.64, "magnetic_order": "none", "dimensions_of_bonding": 3, "is_polar": false, "nearest_neighbours_Å": {"Ru–Si": 2.33, "Y–Si": 2.93}, "neighbours": {"Y": "9 Si at 2.93 to 3.24 Å, 5 Ru (2 at 3.22, 1 at 3.36 and 2 at 3.43 Å) and 2 Y at 3.79 Å [1 more Si at 3.73 Å]", "Ru": "5 Si at 2.33 to 2.40 Å, 2 Ru at 3.06 Å and 5 Y (2 at 3.22, 1 at 3.36 and 2 at 3.43 Å)", "Si1": "1 Ru at 2.35 Å, 2 Si at 2.47 Å and 6 Y at 3.08 to 3.24 Å", "Si2": "4 Ru (1 at 2.33, 2 at 2.36 and 1 at 2.40 Å), 2 Si at 2.50 Å and 3 Y (1 at 2.93 and 2 at 3.06 Å)"}, "lowest_mixture_of_other_formulas": [{"formula": "Y2Ru3Si5", "space_group": "P4/mnc", "share_of_atoms": 0.833, "formation_energy_eV_per_atom": -0.897, "structure_is_by_analogy": true}, {"formula": "YSi", "space_group": "Cmcm", "share_of_atoms": 0.167, "formation_energy_eV_per_atom": -0.9, "structure_is_from": "the Materials Project"}], "energy_above_that_mixture_meV_per_atom": -2}, "structure": {"cell": {"a": 4.412, "b": 4.004, "c": 8.159, "beta": 101.67}, "sites": [["Y", "2e", 0.0834, 0.25, 0.2017], ["Ru", "2e", 0.3832, 0.25, 0.6148], ["Si", "2e", 0.4663, 0.25, 0.909], ["Si", "2e", 0.8354, 0.25, 0.5093]], "relaxed_in": "r²SCAN", "before_relaxation": {"source": "a calculated one, made by putting other elements into a structure from the Materials Project or the Crystallography Open Database and relaxing it with the learned potential PET-OMat", "space_group": "P2_1/m", "cell": {"a": 4.437, "b": 4.007, "c": 8.166, "beta": 101.28}, "sites": [["Y", "2e", 0.0778, 0.25, 0.1966], ["Ru", "2e", 0.3819, 0.25, 0.6145], ["Si", "2e", 0.4631, 0.25, 0.91], ["Si", "2e", 0.8377, 0.25, 0.512]]}}, "notes_on_the_results": {"notes": ["The relaxed crystal is itself among the listed phases, one built by analogy with a form of CeRuSi₂.", "No lower state came from starting with parallel or opposed spins."]}, "run_times": {"relaxation_and_ground_state": ["r²SCAN single point, 9 runs (8 atoms): from 10 s (252 k-points, light settings) to 34 s (252 k-points, spin-polarised, light settings) on 4 vCPUs (AMD EPYC), summing to 2.4 min.", "r²SCAN single point, 5 runs: from 8 s (8 atoms, 600 k-points) to 19 s (16 atoms, 120 k-points, spin-polarised, light settings) on 16 vCPUs (AMD EPYC), summing to 67 s.", "r²SCAN relaxation (8 atoms, 270 k-points, 7 steps): 8 s on 16 vCPUs (AMD EPYC).", "r²SCAN single point with band energies (8 atoms, 320 k-points, bands at 450 k-points): 13 s on 16 vCPUs (AMD EPYC).", "Together these used 33 vCPU-minutes."]}}